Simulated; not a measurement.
{"formula": "Pd4Zn2InSn", "space_group": "P4/mmm", "property": "electric field gradients and quadrupole couplings", "method": {"name": "r²SCAN", "program": "our DFT code", "known_error": "In our tests on 74 crystals, 83 quadrupole couplings of various elements lay typically 10% from the measured ones, and within 25% four times in five, though small ones can be far off."}, "notes": ["The gradients are for atoms at rest. Vzz is the tensor's principal value of largest size. A coupling is the size of eQVzz/h, for the isotope's tabulated quadrupole moment Q (Stone, IAEA, INDC(NDS)-0833, 2021). A site's number counts its element's sites in the structure's order.", "Spin–orbit coupling is left out, which can move the gradients at and beside In and Sn. In our tests it moved some heavy elements' by next to nothing, and Bi's in Bi₂Se₃ by over half.", "The gradient at Pd is what is left of large parts that cancel. In our repeats of gradients over 0.3 × 10²¹ V/m² that passed our other checks, our DFT code's and VASP's sizes differed by over a quarter at 3 of 36 sites of Pd and 12 of 55 of Pt."], "caution": "Some of these results are doubtful; see the notes after them.", "structure": {"cell": {"a": 4.491, "c": 6.283}, "sites": [["Pd", "4i", 0, 0.5, 0.2469], ["Zn", "1a", 0, 0, 0], ["Zn", "1d", 0.5, 0.5, 0.5], ["In", "1b", 0, 0, 0.5], ["Sn", "1c", 0.5, 0.5, 0]], "relaxed_in": "r²SCAN", "starting_structure": "a calculated one from the Open Quantum Materials Database"}, "values": {"sites": {"Pd": {"Vzz_1e21_V_per_m2": 0.52, "asymmetry": 0.49, "isotope": "105Pd", "quadrupole_coupling_size_MHz": 8.27, "highest_NQR_line_MHz": 2.38}, "Zn1": {"Vzz_1e21_V_per_m2": -0.77, "asymmetry": 0.0, "isotope": "67Zn", "quadrupole_coupling_size_MHz": 2.29, "highest_NQR_line_MHz": 0.686}, "Zn2": {"Vzz_1e21_V_per_m2": 0.84, "asymmetry": 0.0, "isotope": "67Zn", "quadrupole_coupling_size_MHz": 2.47, "highest_NQR_line_MHz": 0.74}, "In": {"Vzz_1e21_V_per_m2": -0.5, "asymmetry": 0.0, "Vzz_axis": "along c", "isotope": "115In", "quadrupole_coupling_size_MHz": 9.28, "highest_NQR_line_MHz": 1.55}, "Sn": {"Vzz_1e21_V_per_m2": 0.9, "asymmetry": 0.0}}}, "ground_state": {"method": "r²SCAN", "program": "our DFT code", "energy_above_hull_meV_per_atom": 47, "magnetic_order": "none"}, "notes_on_the_results": {"notes": ["At In, a coarser mesh of k-points changes the gradient by 18%.", "By Löwdin's projections, In's p orbital along the axis of Vzz holds 0.89 electrons, and the two across it 0.88 each on average. These counts move charge from anions to cations, so they compare only between sites with like neighbours, and to about 0.03 electron. In our tests an imbalance of under 0.2 electron followed the gradient poorly.", "At Pd, Zn1, Zn2 and Sn, a coarser mesh of k-points may change the gradient by up to a quarter, or by 0.04 × 10²¹ V/m² where it is small."]}, "run_times": {"this_property": ["Our DFT code, r²SCAN single point with electric field gradients (8 atoms, 2,916 k-points): 18 s on 16 vCPUs (AMD EPYC).", "Our DFT code, r²SCAN single point with electric field gradients (8 atoms, 1,372 k-points): 33 s on 4 vCPUs (AMD EPYC).", "Our DFT code, r²SCAN single point (8 atoms, 720 k-points): 21 s on 4 vCPUs (AMD EPYC).", "Together these used 8.4 vCPU-minutes."]}}